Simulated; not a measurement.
{"formula": "CaAg2CrF8", "space_group": "P2/m", "property": "Bader charges", "method": {"name": "r²SCAN+U (U = 1 eV on Cr), with Bader's analysis of the density", "program": "our DFT code", "known_error": "In our tests on over 100 crystals, our DFT code's and VASP's mean charges of an element differed by 0.01 e in the median, and by about 0.3 e at most, in perchlorates, where our DFT code's match a calculation with all the electrons."}, "notes": ["Sites are numbered by element in the order of the structure's list, and are given only where an element's atoms differ by 0.05 e or more.", "A Bader charge is not an oxidation state: in a salt it's usually smaller, and in an alloy it also counts how the atoms share the space.", "Our own script averages the atoms' charges, and gives any maximum of the density on a bond between two like atoms of a non-metal or metalloid to those atoms.", "The remaining notes are on the crystal's structure and ground state.", "r²SCAN+U can choose the wrong magnetic order, or give one to a crystal that really has none."], "caution": "The crystal's structure or ground state is in some doubt; see the notes after the results.", "structure": {"cell": {"a": 4.779, "b": 6.753, "c": 5.305, "beta": 94.91}, "sites": [["Ag", "2i", 0, 0.2631, 0], ["Ca", "1g", 0.5, 0, 0.5], ["Cr", "1h", 0.5, 0.5, 0.5], ["F", "2m", 0.1119, 0, 0.237], ["F", "2n", 0.1605, 0.5, 0.2813], ["F", "4o", 0.3743, 0.2868, 0.7013]], "relaxed_in": "r²SCAN+U (U = 1 eV on Cr)", "starting_structure": "a calculated one from the Alexandria database"}, "values": {"mean_charges_e": {"Ag": 1.06, "Ca": 1.7, "Cr": 2.08, "F": -0.74}, "charges_of_unlike_sites_e": {"F1": -0.73, "F2": -0.7, "F3": -0.76}, "mean_basin_volumes_Å3": {"Ag": 17.3, "Ca": 12.3, "Cr": 7.5, "F": 14.4}}, "ground_state": {"method": "r²SCAN+U", "program": "our DFT code", "energy_above_hull_meV_per_atom": 48, "magnetic_order": "ferrimagnetic", "kind_of_order_is_decided_in_this_method": false}, "notes_on_the_results": {"notes": ["The remaining notes are on the crystal's structure and ground state.", "The magnetic order is undecided, since the lowest states are too close to rank with confidence.", "The gap depends on the order: in r²SCAN+U and on the same k-points, another state, with opposed spins and no net moment, has a gap that is 0.10 eV wider.", "The crystal has moments on Ag, which has no U, and in our tests on such compounds so narrow a gap in r²SCAN+U was typically a seventh of HSE06's."]}, "run_times": {"this_property": ["Our DFT code, r²SCAN+U single point with Bader charges (12 atoms, 240 k-points, spin-polarised): 33 s on 16 vCPUs (AMD EPYC)."]}}